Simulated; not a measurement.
{"formula": "PbI2", "space_group": "R-3m", "property": "band gap under pressure", "method": {"name": "r²SCAN+rVV10, from cells of slightly less and more volume with the shape and atoms relaxed, at 0 K", "program": "dft", "known_error": "In our tests of r²SCAN on nine mostly stiff crystals without moments, the gap's dE/d ln V was on average 1.0 eV from the measured one and its dE/dP 7 meV per GPa, though a soft crystal's error per GPa can be many times that."}, "notes": ["Its molecules, chains or layers are only weakly bound to one another, so the modulus, and any slope per GPa, is rough.", "The slopes leave out spin–orbit coupling, which can change them.", "The remaining notes are on the crystal's structure and ground state.", "Without spin–orbit coupling, the gap in r²SCAN+rVV10 of a halide of Tl or Pb is typically about 10% too narrow.", "With spin–orbit coupling a gap in r²SCAN+rVV10 is usually too narrow, so it needn't be nearer the real one than the gap without."], "values": {"gap_slope_with_pressure_meV_per_GPa": -147, "gap_slope_with_log_volume_eV": 2.05, "least_direct_gap_slope_with_log_volume_eV": 2.05, "hydrostatic_bulk_modulus_GPa": 14.0}, "measured": ["Measured on PbI2 (P-3m1): bulk modulus 15.3 GPa.", "Measured on PbI2 (CdI2 type, P-3m1): bulk modulus 15.44 GPa (298 K, adiabatic, Hill average from single-crystal constants, Brillouin scattering).", "Measured on PbI2 (phase not stated): pressure slope of the gap -165 meV/GPa (80 K, shift of n = 1 exciton peak)."], "structure": {"cell": {"a": 4.561, "c": 21.282}, "sites": [["Pb", "3a", 0, 0, 0], ["I", "6c", 0, 0, 0.245]], "relaxed_in": "r²SCAN+rVV10", "starting_structure": "a measured one from the Crystallography Open Database"}, "ground_state": {"method": "r²SCAN+rVV10", "program": "dft", "energy_above_hull_meV_per_atom": 0, "band_gap_eV": 2.6, "band_gap_with_spin_orbit_eV": 1.75, "magnetic_order": "none"}, "notes_on_the_results": {"notes": ["With 2% less and more volume (steps of 0.02 in ln V), and the shape and atoms relaxed, the pressure changes by +0.30 and −0.26 GPa, which is a bulk modulus of 14.0 GPa. Each 1% of volume changes a by 0.27% and c by 0.47%.", "The r²SCAN+rVV10 gap changes by −42 meV when squeezed and by +40 meV when stretched, so dE/d ln V is 2.05 eV and dE/dP is −146.6 meV per GPa.", "The gap stays direct, so the least direct gap has nearly the same slope."]}, "run_times": {"this_property": ["r²SCAN+rVV10 relaxation in a fixed cell, 7 runs (3 atoms, 320 k-points): from 8 s (2 steps) to 14 s (3 steps) on 4 vCPUs (AMD EPYC), summing to 73 s.", "r²SCAN+rVV10 single point with band energies, 3 runs (3 atoms, 108 k-points, bands at 40 k-points): 7 s each on 4 vCPUs (AMD EPYC), summing to 21 s.", "Together these used 6.3 vCPU-minutes."]}}